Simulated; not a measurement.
{"title": "AsH₃(g) → AsH₂* + H*, at the two atoms of one dimer (bare Si and bare Si) on Si(001)-2×1, with one As atom just under the site", "sort": "dissociative adsorption", "process": "epitaxy on Si from the vapour, or its doping, pretreatment or contamination", "equation": "AsH₃(g) → AsH₂* + H*", "surface": "Si(001)-2×1, with one As atom just under the site: rows of dimers, eight to a cell. It is clean. The site is the two atoms of one dimer (Si and Si), which are bare. In the equation, * marks a group on the surface.", "molecules": ["arsine"], "series": [{"series": "dissociative adsorption, as a guest atom changes (reaction: AsH₃(g) → AsH₂* + H*; crystal: Si; face: (001)-2×1; cover of the other sites: none; at the two atoms of one dimer (bare Si and bare Si))", "what_changes": "a guest atom", "here": "with one As atom just under the site"}, {"series": "dissociative adsorption, as the reaction changes (crystal: Si; face: (001)-2×1; cover of the other sites: none; a guest atom: with one As atom just under the site; at the two atoms of one dimer (bare Si and bare Si))", "what_changes": "the reaction", "here": "AsH₃(g) → AsH₂* + H*"}], "method": {"slab": "The slab has 7 atomic layers, and was built at the bulk's r²SCAN+rVV10 lattice constants. Its lowest two layers are held, as is the underside's ending of H. The top's reconstruction and cover were chosen, and weren't tested against others. For this record DFT relaxed all but the 64 held atoms of the slab's 144 (Si₁₁₁AsH₃₂), in a periodic cell of 15.37 by 15.37 Å at 90° (2.36 nm²) that is 25 Å high.", "dft": "Plane-wave PAW DFT in our DFT code, with a cutoff of 510 eV (around which the plane waves fade out), the single k-point (0.25, 0.25), Gaussian smearing of 0.02 eV and a dipole correction. Each gas is one molecule in a box, at the same cutoff. Structures were converged on r²SCAN+rVV10's own forces, to 0.03 eV/Å unless a doubt says otherwise, by our optimiser, in which a learned potential only chooses the next point. Each energy is then a single point with a search for lower electronic states, magnetic ones included. The values in HSE06-D3(BJ), rev-vdW-DF2 and RPBE are such single points on r²SCAN+rVV10's structures, and not those methods' own minima or saddles. RPBE has no dispersion term, so can put a state that dispersion binds, as it does a large adsorbed molecule, far too high.", "search": "Paths were searched with the potential PET-MAD (PET-MAD-S 1.6, learned from r²SCAN without spin), with D3(BJ) added. From 2 choices of reacting atoms it relaxed 212 poses with the bonds half made, tried to climb from 22 of them to saddles, and drove the bonds from 20 other starts, and found 23 paths, repeats included. Some of those tries were on this slab with its other bare atoms of group IV capped by H, since the potential can let them catch the fragments. A saddle from there was only a first guess on the bare slab. 2 of the lowest paths were then tried in DFT. The record gives one that runs downhill from the gas if there is one, and otherwise the lowest, preferring those without side reactions. Each saddle has a negative curvature in DFT, and was followed down on both sides. A lower path, or another reaction altogether, may exist. Any barrier between the gas and the path's start wasn't searched for in DFT. For the product, DFT also began from a like step's form, with this step's elements put in and relaxed on a learned potential.", "zero_point_terms": "They are harmonic, from the vibrations of 10 atoms at and around the reacting bonds, with all the others held. Each is for r²SCAN+rVV10's own states, and needn't suit a method whose value is between others."}, "known_errors": ["This sort of step missed our check against measurements. Against 3 measured activation energies of hydrides' and HCl's sticking on Si(001) and Ge(001), with zero-point terms added and the lowest of our mechanisms for each, r²SCAN+rVV10 was off by 0.33 eV on average (98% of their mean size), and too low in each. On the same structures the error was 0.26 eV (77%) in HSE06-D3(BJ), 0.21 eV (62%) in rev-vdW-DF2, 0.19 eV (57%) in RPBE. An apparent activation energy of sticking is only a rough measure of the saddle's energy from the gas.", "In 94 random steps of this kind, a second search with two to four times the tries found a path more than 0.1 eV lower, or one with no barrier, in 6, where barriers averaged 1.0 eV. Six slower ones hadn't ended, and neither search can find a mechanism that wasn't among its routes.", "On our structures, mostly of non-metals, VASP's single points repeated 133 of r²SCAN+rVV10's barriers to 0.008 eV on average (1% of their mean size), and 159 reaction energies to 0.012 eV (1%). A finer k-mesh moved such values by under 0.01 eV on average (under 1%), and by 0.17 eV at most.", "Energies are electronic ones, extrapolated to no smearing, with no zero-point, thermal or entropy terms and no spin–orbit coupling. They hold for this slab and coverage, and the slab's size wasn't varied for this case."], "doubts": ["Some of these results are doubtful; see the notes after them."], "reacting_bonds": {"site_and_mechanism": "AsH₂ goes to a surface Si atom and H to the other", "bonds_to_form": ["As145–Si12", "H146–Si11"], "bonds_to_break": ["As145–H146"]}, "outcome": "One saddle was found on the path.", "values": [{"quantity": "barrier", "definition": "The energy of the saddle less that of the path's start.", "eV": {"r²SCAN+rVV10": 0.64, "HSE06-D3(BJ)": 0.73, "rev-vdW-DF2": 0.63, "RPBE": 0.59}, "agreement": "The slab's 3 methods with dispersion span 0.10 eV, or 16% of r²SCAN+rVV10's value.", "zero_point_term_to_add_eV": {"r²SCAN+rVV10": -0.09}}, {"quantity": "saddle's energy from the gas", "definition": "The energy of the saddle less that of the reactants apart. It's negative where the saddle lies below the gas's level.", "eV": {"r²SCAN+rVV10": -0.32, "HSE06-D3(BJ)": -0.41, "rev-vdW-DF2": -0.2, "RPBE": 0.21}, "agreement": "The slab's 3 methods with dispersion agree on the sign, and span 0.21 eV, or 66% of r²SCAN+rVV10's value. RPBE, without dispersion, has the opposite sign to r²SCAN+rVV10.", "zero_point_term_to_add_eV": {"r²SCAN+rVV10": -0.01}}, {"quantity": "reverse barrier", "definition": "The energy of the saddle less that of the path's end.", "eV": {"r²SCAN+rVV10": 2.01, "HSE06-D3(BJ)": 1.96, "rev-vdW-DF2": 1.91, "RPBE": 1.91}, "agreement": "The slab's 3 methods with dispersion span 0.10 eV, or 5% of r²SCAN+rVV10's value.", "zero_point_term_to_add_eV": {"r²SCAN+rVV10": -0.08}}, {"quantity": "adsorption energy", "definition": "The energy of the path's start less that of the reactants apart. It's negative where the gas binds. In that state Si12–As145 formed already, though none of the step's bonds has parted. Only places near the reacting sites were searched.", "eV": {"r²SCAN+rVV10": -0.97, "HSE06-D3(BJ)": -1.14, "rev-vdW-DF2": -0.83, "RPBE": -0.38}, "agreement": "The slab's 3 methods with dispersion agree on the sign, and span 0.31 eV, or 32% of r²SCAN+rVV10's value. RPBE, without dispersion, has the same sign as r²SCAN+rVV10.", "zero_point_term_to_add_eV": {"r²SCAN+rVV10": 0.07}}, {"quantity": "reaction energy", "definition": "The energy of the path's end less that of the reactants apart. It's negative where the step releases energy. The product is the minimum in which this path ends, and may not be the lowest.", "eV": {"r²SCAN+rVV10": -2.34, "HSE06-D3(BJ)": -2.37, "rev-vdW-DF2": -2.11, "RPBE": -1.69}, "agreement": "The slab's 3 methods with dispersion agree on the sign, and span 0.26 eV, or 11% of r²SCAN+rVV10's value. RPBE, without dispersion, has the same sign as r²SCAN+rVV10.", "zero_point_term_to_add_eV": {"r²SCAN+rVV10": 0.07}}, {"quantity": "reaction energy to the lowest product found", "definition": "The same equation's energy, to the lowest product found, which DFT relaxed from a form that this or a like step had reached. This case's series take this value. Its route or site, before it relaxed: AsH₂ goes to a surface Si atom and H to the other. In it Si11 is bonded to Si27, As145, Si12 and As23; Si12 is bonded to H146, Si28, Si24 and Si11; As145 is bonded to H148, H147 and Si11; H146 is bonded to Si12.", "eV": {"r²SCAN+rVV10": -2.59, "HSE06-D3(BJ)": -2.72, "rev-vdW-DF2": -2.29, "RPBE": -1.87}, "agreement": "The slab's 3 methods with dispersion agree on the sign, and span 0.43 eV, or 17% of r²SCAN+rVV10's value. RPBE, without dispersion, has the same sign as r²SCAN+rVV10."}], "rate_constants": {"about": "log₁₀ of rates in s⁻¹ over one saddle at one site, by harmonic transition-state theory. Each takes its method's energies, and r²SCAN+rVV10's quantum vibrations of the atoms that the zero-point terms cover, with those under 50 cm⁻¹ raised to that. The spread is that of the methods with dispersion. It isn't the whole error, since tunnelling, other paths, anharmonic motion and the other atoms' entropy are left out. None is given where a barrier is too low for the theory, or from a molecule that the method binds by under 3kT. They haven't been checked against measurements, and aren't rates of growth or etching.", "tables": [{"of": "From the gas over the saddle. It's for a free site and an ideal gas at 1 Torr, and holds while adsorbed molecules mostly desorb again. None is given where they would mostly fill the site.", "rates": [{"celsius": 400, "log10_per_second": {"r²SCAN+rVV10": 4.4, "HSE06-D3(BJ)": null, "rev-vdW-DF2": 3.4, "RPBE": 0.3}}, {"celsius": 600, "log10_per_second": {"r²SCAN+rVV10": 3.9, "HSE06-D3(BJ)": 4.5, "rev-vdW-DF2": 3.2, "RPBE": 0.9}, "spread_in_decades": 1.3}, {"celsius": 800, "log10_per_second": {"r²SCAN+rVV10": 3.7, "HSE06-D3(BJ)": 4.1, "rev-vdW-DF2": 3.1, "RPBE": 1.2}, "spread_in_decades": 1.0}, {"celsius": 1000, "log10_per_second": {"r²SCAN+rVV10": 3.6, "HSE06-D3(BJ)": 4.0, "rev-vdW-DF2": 3.1, "RPBE": 1.5}, "spread_in_decades": 0.9}]}, {"of": "From the path's start over the saddle. The molecule can desorb instead, so this doesn't rank gases by how readily they react.", "rates": [{"celsius": 400, "log10_per_second": {"r²SCAN+rVV10": 8.4, "HSE06-D3(BJ)": 7.7, "rev-vdW-DF2": 8.5, "RPBE": 8.7}, "spread_in_decades": 0.8}, {"celsius": 600, "log10_per_second": {"r²SCAN+rVV10": 9.4, "HSE06-D3(BJ)": 8.9, "rev-vdW-DF2": 9.5, "RPBE": 9.7}, "spread_in_decades": 0.6}, {"celsius": 800, "log10_per_second": {"r²SCAN+rVV10": 10.0, "HSE06-D3(BJ)": 9.6, "rev-vdW-DF2": 10.1, "RPBE": 10.3}, "spread_in_decades": 0.5}, {"celsius": 1000, "log10_per_second": {"r²SCAN+rVV10": 10.5, "HSE06-D3(BJ)": 10.1, "rev-vdW-DF2": 10.5, "RPBE": null}, "spread_in_decades": 0.4}]}, {"of": "Backwards from the path's end over the saddle.", "rates": [{"celsius": 400, "log10_per_second": {"r²SCAN+rVV10": -1.6, "HSE06-D3(BJ)": -1.2, "rev-vdW-DF2": -0.8, "RPBE": -0.8}, "spread_in_decades": 0.8}, {"celsius": 600, "log10_per_second": {"r²SCAN+rVV10": 1.8, "HSE06-D3(BJ)": 2.1, "rev-vdW-DF2": 2.4, "RPBE": 2.4}, "spread_in_decades": 0.6}, {"celsius": 800, "log10_per_second": {"r²SCAN+rVV10": 3.9, "HSE06-D3(BJ)": 4.2, "rev-vdW-DF2": 4.4, "RPBE": 4.4}, "spread_in_decades": 0.5}, {"celsius": 1000, "log10_per_second": {"r²SCAN+rVV10": 5.4, "HSE06-D3(BJ)": 5.6, "rev-vdW-DF2": 5.8, "RPBE": 5.8}, "spread_in_decades": 0.4}]}]}, "notes": ["HSE06-D3(BJ)'s values are less sure, since the program warned of the surface before the step, the path's start, the saddle and the path's end (dispersion reference change, gap may close).", "RPBE's values are less sure, since the program warned of the path's start and the path's end (unconfirmed state)."], "states": {"about": "All of these are r²SCAN+rVV10's, unless a key names another method. An atom's number is its place in the cell, and a bonded neighbour is any atom within about 1.3 times the sum of the covalent radii, which at a saddle can be a mere contact. Energies count from the surface before the step, with any arriving gas far away. An imaginary wavenumber is from DFT's curvature along a direction that the optimiser's model gave, so its size is a lower limit. Stiff vibrations are the harmonic ones above 1300 cm⁻¹, of the atoms around the reacting bonds alone. Bader's charges are left out where their basins were doubtful, and on a slab with covalent bonds between like atoms, where their signs can mislead. Löwdin's are on another scale, and are too positive by the electrons that their orbitals miss, as their mean shows. Atoms' moments are Hirshfeld's. A slab's gap and edges are those of the whole thin slab at its k-points, surface states and underside included, so they aren't the material's own. Those points omit Γ, so they can overstate even the slab's gap, and serve only to compare states. Where a molecule has no bound empty level, its LUMO is a state of its box. The dipole is the whole cell's, and is positive where its positive end is on top.", "in_order": [{"state": "the surface before the step", "is": "a minimum", "bonded_neighbours_Å": {"Si11": "Si12 2.37, Si27 2.41, As23 2.50", "Si12": "Si28 2.31, Si24 2.32, Si11 2.37"}, "loewdin_charges_e": {"Si11": -0.08, "Si12": 0.15, "mean of all atoms": 0.04}, "moments_muB": {"cell": 1.0, "Si12": 0.25, "Si7": 0.12, "Si15": 0.11}, "gap_eV": {"r²SCAN+rVV10": 0.23, "HSE06-D3(BJ)": 0.38}, "band_edges_from_the_vacuum_eV": {"r²SCAN+rVV10": {"highest_filled": -4.98, "lowest_empty": -4.75}, "HSE06-D3(BJ)": {"highest_filled": -4.93, "lowest_empty": -4.55}}, "dipole_e_Å": -0.38}, {"state": "the arriving gas", "is": "a molecule of AsH₃", "lengths_Å": {"As145–H146": 1.52}, "stiff_vibrations_per_cm": [2189, 2204, 2204], "bonded_neighbours_Å": {"As145": "H148 1.52, H147 1.52, H146 1.52", "H146": "As145 1.52"}, "loewdin_charges_e": {"As145": 0.09, "H146": 0.03, "mean of all atoms": 0.04}, "homo_lumo_gap_eV": {"r²SCAN+rVV10": 6.79, "HSE06-D3(BJ)": 6.85}}, {"state": "the path's start", "is": "a minimum", "energy_eV": -0.97, "lengths_Å": {"As145–Si12": 2.42, "H146–Si11": 4.37, "As145–H146": 1.5}, "stiff_vibrations_per_cm": [2053, 2262, 2282], "bonded_neighbours_Å": {"Si11": "Si27 2.42, Si12 2.45, As23 2.50", "Si12": "Si28 2.35, Si24 2.36, Si11 2.45, As145 2.42", "As145": "H146 1.50, H148 1.50, H147 1.52, Si12 2.42", "H146": "As145 1.50"}, "loewdin_charges_e": {"Si11": -0.12, "Si12": 0.1, "As145": 0.44, "H146": 0.07, "mean of all atoms": 0.04}, "moments_muB": {"cell": 1.0, "Si10": 0.13, "Si2": 0.11, "Si13": 0.11, "Si5": 0.11}, "gap_eV": {"r²SCAN+rVV10": 0.12, "HSE06-D3(BJ)": 0.19}, "dipole_e_Å": 0.14}, {"state": "the saddle", "is": "a saddle", "energy_eV": -0.32, "lengths_Å": {"As145–Si12": 2.4, "H146–Si11": 2.07, "As145–H146": 1.66}, "angles_deg": {"H146–As145–Si12": 85, "As145–H146–Si11": 115}, "imaginary_wavenumber_per_cm": 858, "stiff_vibrations_per_cm": [1394, 2136, 2247], "bonded_neighbours_Å": {"Si11": "Si27 2.39, Si12 2.43, As23 2.46", "Si12": "Si28 2.34, Si24 2.34, Si11 2.43, As145 2.40", "As145": "H148 1.50, H147 1.51, H146 1.66, Si12 2.40", "H146": "As145 1.66"}, "loewdin_charges_e": {"Si11": -0.08, "Si12": 0.09, "As145": 0.3, "H146": 0.06, "mean of all atoms": 0.04}, "moments_muB": {"cell": 1.0, "Si4": 0.14, "Si7": 0.13}, "gap_eV": {"r²SCAN+rVV10": 0.11, "HSE06-D3(BJ)": 0.16}, "dipole_e_Å": 0.08}, {"state": "the path's end", "is": "a minimum", "energy_eV": -2.34, "lengths_Å": {"As145–Si12": 2.38, "H146–Si11": 1.49, "As145–H146": 3.89}, "stiff_vibrations_per_cm": [2127, 2149, 2175], "bonded_neighbours_Å": {"Si11": "H146 1.49, Si27 2.35, Si12 2.40, As23 2.42", "Si12": "Si24 2.36, Si28 2.36, Si11 2.40, As145 2.38", "As145": "H148 1.52, H147 1.52, Si12 2.38", "H146": "Si11 1.49"}, "loewdin_charges_e": {"Si11": 0.25, "Si12": 0.11, "As145": 0.04, "H146": -0.04, "mean of all atoms": 0.04}, "moments_muB": {"cell": 1.0, "Si4": 0.13, "Si7": 0.11}, "gap_eV": {"r²SCAN+rVV10": 0.11, "HSE06-D3(BJ)": 0.15}, "dipole_e_Å": -0.28}]}, "structures": {"about": "Positions in Å of the reacting groups and the atoms that hold them, with the vacuum along +z. The slab is periodic in its plane, so two bonded atoms may be printed a cell apart. The minima and saddles are r²SCAN+rVV10's.", "the path's start": "Si11 8.33 7.68 15.35; Si12 10.70 7.71 14.74; As23 7.82 5.82 13.74; Si24 11.41 5.69 13.73; Si27 7.81 9.47 13.80; Si28 11.42 9.71 13.74; As145 11.98 7.67 16.79; H146 11.81 8.82 17.73; H147 13.48 7.68 16.56; H148 11.81 6.50 17.71", "the saddle": "Si11 8.40 7.69 15.18; Si12 10.79 7.70 14.76; As23 7.80 5.80 13.73; Si24 11.43 5.68 13.77; Si27 7.79 9.52 13.77; Si28 11.43 9.72 13.77; As145 10.86 7.79 17.16; H146 9.21 7.95 17.07; H147 11.91 8.52 17.96; H148 11.01 6.38 17.67", "the path's end": "Si11 8.50 7.71 14.97; Si12 10.90 7.69 14.97; As23 7.82 5.77 13.70; Si24 11.43 5.72 13.78; Si27 7.78 9.58 13.74; Si28 11.41 9.66 13.78; As145 11.64 7.80 17.23; H146 7.87 7.55 16.31; H147 13.09 7.84 16.78; H148 11.66 6.28 17.35"}, "notes_on_the_results": {"doubts": ["The program warned of the lowest product in HSE06-D3(BJ) (dispersion reference change)."]}, "run_times": ["relaxations with the learned potential PET-MAD and D3(BJ) (144 atoms): 66 s on 8 vCPUs (Intel Xeon).", "r²SCAN+rVV10 relaxation in our DFT code, with the learned potential PET-MAD choosing the steps, 5 runs (144 to 148 atoms): 357 to 1,116 s each on 16 vCPUs (AMD EPYC, AMD EPYC 9755, Intel Xeon).", "r²SCAN+rVV10 single point in our DFT code, with a search for lower electronic states, 8 runs (144 to 148 atoms): 237 to 680 s each on 16 vCPUs (AMD EPYC, AMD EPYC 9755, Intel Xeon, Intel Xeon 6975P-C).", "search for the step's paths with the learned potential PET-MAD and D3(BJ), 2 runs (148 to 162 atoms): 2,008 to 3,601 s each on 16 vCPUs (AMD EPYC).", "r²SCAN+rVV10 relaxation of a molecule in our DFT code, with the learned potential PET-MAD choosing the steps (4 atoms): 14 s on 8 vCPUs (AMD EPYC).", "r²SCAN+rVV10 single point of a molecule in our DFT code, with a search for lower electronic states (4 atoms): 15 s on 8 vCPUs (AMD EPYC).", "r²SCAN+rVV10 search for saddles and their ends in our DFT code, with the learned potential PET-MAD choosing the steps (148 atoms): 2,343 s on 16 vCPUs (AMD EPYC).", "rev-vdW-DF2 single point in our DFT code, with a search for lower electronic states, 2 runs (144 to 148 atoms): 157 to 282 s each on 16 vCPUs (AMD EPYC, AMD EPYC 9755).", "RPBE single point in our DFT code, with a search for lower electronic states, 2 runs (144 to 148 atoms): 150 to 229 s each on 16 vCPUs (AMD EPYC, AMD EPYC 9755).", "HSE06-D3(BJ) single point in our DFT code, with a search for lower electronic states (148 atoms): 22 s on one H100.", "rev-vdW-DF2 single point of a molecule in our DFT code, with a search for lower electronic states (4 atoms): 11 s on 8 vCPUs (AMD EPYC).", "RPBE single point of a molecule in our DFT code, with a search for lower electronic states (4 atoms): 7 s on 8 vCPUs (AMD EPYC).", "HSE06-D3(BJ) single point of a molecule in our DFT code, with a search for lower electronic states (4 atoms): 12 s on 8 vCPUs (AMD EPYC).", "HSE06-D3(BJ) single point in our DFT code, with a search for lower electronic states (144 atoms): 23 s on one H200.", "rev-vdW-DF2 single points on 3 structures in our DFT code, with a search for lower electronic states (148 atoms): 738 s on 16 vCPUs (Intel Xeon).", "RPBE single points on 3 structures in our DFT code, with a search for lower electronic states (148 atoms): 772 s on 16 vCPUs (AMD EPYC).", "HSE06-D3(BJ) single points on 3 structures in our DFT code, with a search for lower electronic states (148 atoms): 71 s on one H200.", "r²SCAN+rVV10 force constants by finite differences in our DFT code, 4 runs (144 to 148 atoms): 1,179 to 3,218 s each on 16 vCPUs (AMD EPYC, Intel Xeon).", "r²SCAN+rVV10 force constants by finite differences in our DFT code (4 atoms): 38 s on 8 vCPUs (AMD EPYC)."]}